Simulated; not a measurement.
{"material": "amorphous Zr₀.₆Si₀.₄O₂ on InGaAs₂", "family": "amorphous insulators on silicon, germanium and other cubic channels", "design": {"channel": "InGaAs2", "host": "Zr", "guest": "Si", "share": 0.4, "nitrogen": 0}, "what": "one periodic stack of amorphous Zr₀.₆Si₀.₄O₂ and InGaAs₂(001), with two interfaces", "formula": "Ga24In24Zr30As40O112Si20", "method": "A stack is periodic, with two abrupt interfaces on InGaAs₂(001), and has no native oxide, interlayer, hydrogen or fixed charge. Both of the channel's faces end in Ga and In. The insulator has just enough extra anions to take the electrons of the faces' cut bonds. The channel is an unstrained, ordered cell of eight atoms, and not a random alloy. The insulator was melted and quenched between the faces by the learned potential PET-MAD, with every mass set to 25 u, under restraints that keep the channel whole, its back bonds free of anions, the anions apart and the film unpolarised. Then r²SCAN relaxed it for up to about eight steps at one k-point, with the channel's inner planes held, and lined up the two sides by the potentials at their atoms. The insulator's edges are medians over 6 cells of the glass alone, which PET-MAD quenched and r²SCAN relaxed. They are from PBE0 with 1/ε∞ of exact exchange, in one snapshot of PET-MAD's zero-point and 300 K vibrations. The channel's edges are HSE06's at r²SCAN's lattice, with the valence edge raised as spin–orbit coupling raises r²SCAN's. The code is our DFT code, but for the channel's lattice and spin–orbit shift and the glass's ε∞, which are VASP's.", "check_against_measurements": {"summary": "This method failed its check, against internal photoemission from one group on 12 channels and photoemission from seven groups on silicon. Between channels, a change in the insulator's conduction edge over the channel's valence edge was 0.68 eV off (root mean square), where 0.5 was allowed and predicting no change gives 0.70. A change of insulator was 0.69 eV off for electrons, against 0.64, and 0.87 for holes, against 0.92. Without silica, both were about twice as far off as predicting no change. Against internal photoemission, the conduction edges of insulators other than silica lay 0.5 eV too low on silicon, on average, and 0.5 eV too high on germanium. Barriers for holes were 0.7 eV too high on average, and Al₂O₃'s and HfO₂'s on silicon 0.9 to 2.3 eV too high. Nine of the alloy channels weren't compared, SiGe among them. The channel's gap, which the barrier for electrons subtracts, is unchecked, as are the density, the permittivity and the bonds.", "properties": {}}, "caveats": ["The potential feels no long-range field, and it sets where the ions near the interface end up, and so the interface's dipole. Melting eight pairs again in r²SCAN moved their mean barriers by up to 0.7 eV, and the standard errors leave that out.", "A stack has a gap if r²SCAN gives it over 0.3 eV at its one k-point. The others are averaged in, and the mean is unsound if they are the majority.", "By our own rule, a cell is partly crystallised if its cations' strongest Bragg peak is over half a perfect crystal's. Glassy ones have 0.15 to 0.4 of it, and some lie between.", "The hybrid's gaps of these glasses can miss those of real films by about 2 eV either way. Silica's is 9.9 eV against a measured 8.9 (Afanas'ev and Stesmans, 2000)."], "this_stack": {"electron_barrier_ev": 3.257, "hole_barrier_ev": 2.949, "r2scan_gap_at_one_k_point_ev": 1.559}, "mean_of_all_stacks": {"electron_barrier_ev": 3.076, "hole_barrier_ev": 3.131, "percent_with_a_gap": 100.0}, "partly_crystallised": false, "strongest_bragg_peak_of_the_cations": 0.166, "mean_atom_of_the_channel_faces": {"bonds_to_insulator_anions": 2.125, "bonds_to_insulator_cations": 0.062, "bonds_along_the_face": 0.0, "share_with_under_four_bonds": 0.0}, "largest_force_left_ev_angstrom": 0.073, "quench_ps": 13.8, "structure_from_learned_potential": {"lattice_angstrom": [[11.782, 0.0, 0.0], [0.0, 11.782, 0.0], [0.0, 0.0, 32.926]], "sites_fractional": [["Ga", 0.9973, 0.0339, 0.4493], ["In", 0.2413, 0.2155, 0.4612], ["Ga", 0.0175, 0.4877, 0.4423], ["In", 0.2102, 0.7189, 0.4411], ["Ga", 0.5375, 0.0044, 0.4489], ["In", 0.7317, 0.2538, 0.4513], ["Ga", 0.5076, 0.5374, 0.4426], ["In", 0.7409, 0.7264, 0.4433], ["As", 0.1374, 0.3575, 0.4048], ["As", 0.391, 0.119, 0.4103], ["As", 0.0972, 0.8807, 0.4054], ["As", 0.3786, 0.6384, 0.3979], ["As", 0.6094, 0.3838, 0.4041], ["As", 0.8806, 0.1459, 0.4031], ["As", 0.6252, 0.8716, 0.3989], ["As", 0.8941, 0.619, 0.4026], ["Ga", 0.0067, 0.2548, 0.3582], ["In", 0.2513, 0.998, 0.3615], ["Ga", 0.9979, 0.7536, 0.3574], ["In", 0.2515, 0.4966, 0.3576], ["Ga", 0.4972, 0.2492, 0.3603], ["In", 0.7567, 0.0069, 0.3579], ["Ga", 0.5017, 0.756, 0.3555], ["In", 0.7506, 0.4979, 0.358], ["As", 0.1151, 0.125, 0.3131], ["As", 0.385, 0.375, 0.3131], ["As", 0.1151, 0.625, 0.3131], ["As", 0.385, 0.875, 0.3131], ["As", 0.6151, 0.125, 0.3131], ["As", 0.885, 0.375, 0.3131], ["As", 0.6151, 0.625, 0.3131], ["As", 0.885, 0.875, 0.3131], ["Ga", 0.0, 0.0, 0.2684], ["In", 0.25, 0.25, 0.2684], ["Ga", 0.0, 0.5, 0.2684], ["In", 0.25, 0.75, 0.2684], ["Ga", 0.5, 0.0, 0.2684], ["In", 0.75, 0.25, 0.2684], ["Ga", 0.5, 0.5, 0.2684], ["In", 0.75, 0.75, 0.2684], ["As", 0.1151, 0.375, 0.2236], ["As", 0.385, 0.125, 0.2236], ["As", 0.1151, 0.875, 0.2236], ["As", 0.385, 0.625, 0.2236], ["As", 0.6151, 0.375, 0.2236], ["As", 0.885, 0.125, 0.2236], ["As", 0.6151, 0.875, 0.2236], ["As", 0.885, 0.625, 0.2236], ["Ga", 0.0, 0.25, 0.1789], ["In", 0.25, 0.0, 0.1789], ["Ga", 0.0, 0.75, 0.1789], ["In", 0.25, 0.5, 0.1789], ["Ga", 0.5, 0.25, 0.1789], ["In", 0.75, 0.0, 0.1789], ["Ga", 0.5, 0.75, 0.1789], ["In", 0.75, 0.5, 0.1789], ["As", 0.1151, 0.125, 0.1342], ["As", 0.385, 0.375, 0.1342], ["As", 0.1151, 0.625, 0.1342], ["As", 0.385, 0.875, 0.1342], ["As", 0.6151, 0.125, 0.1342], ["As", 0.885, 0.375, 0.1342], ["As", 0.6151, 0.625, 0.1342], ["As", 0.885, 0.875, 0.1342], ["Ga", 0.9983, 0.9993, 0.0902], ["In", 0.2425, 0.258, 0.0923], ["Ga", 0.9908, 0.5132, 0.0902], ["In", 0.241, 0.7574, 0.0874], ["Ga", 0.4996, 0.9997, 0.0926], ["In", 0.7455, 0.2576, 0.0907], ["Ga", 0.4957, 0.5111, 0.0898], ["In", 0.7474, 0.752, 0.0848], ["As", 0.1118, 0.3908, 0.0503], ["As", 0.3857, 0.1301, 0.0543], ["As", 0.1143, 0.8907, 0.0399], ["As", 0.3836, 0.6429, 0.0412], ["As", 0.6123, 0.3883, 0.0464], ["As", 0.8859, 0.1313, 0.0495], ["As", 0.6031, 0.8909, 0.0417], ["As", 0.8878, 0.6294, 0.0383], ["Ga", 0.0262, 0.24, 0.0105], ["In", 0.2566, 0.0333, 0.0022], ["Ga", 0.9712, 0.8006, 0.9947], ["In", 0.2677, 0.4867, 0.0057], ["Ga", 0.4858, 0.2609, 0.01], ["In", 0.7358, 0.0327, 0.0029], ["Ga", 0.4685, 0.7936, 0.9951], ["In", 0.7519, 0.4885, 0.9968], ["O", 0.087, 0.4073, 0.7541], ["O", 0.3258, 0.7702, 0.691], ["O", 0.4498, 0.8831, 0.6272], ["O", 0.9266, 0.3982, 0.4738], ["Si", 0.1823, 0.5082, 0.7525], ["Si", 0.1021, 0.3122, 0.7891], ["O", 0.0697, 0.0347, 0.8541], ["O", 0.1907, 0.5552, 0.8017], ["Si", 0.3368, 0.9187, 0.9206], ["O", 0.2942, 0.5, 0.5455], ["O", 0.3728, 0.5573, 0.6688], ["O", 0.8494, 0.8963, 0.9877], ["O", 0.6439, 0.6236, 0.8894], ["O", 0.574, 0.175, 0.9743], ["O", 0.0869, 0.7589, 0.8464], ["O", 0.4587, 0.6387, 0.5335], ["O", 0.8625, 0.4269, 0.7739], ["O", 0.8788, 0.1629, 0.8559], ["O", 0.4552, 0.6716, 0.8411], ["O", 0.3237, 0.229, 0.5138], ["O", 0.1974, 0.9729, 0.9184], ["O", 0.3183, 0.0503, 0.5997], ["Zr", 0.6323, 0.1287, 0.6021], ["Zr", 0.5053, 0.142, 0.9205], ["Zr", 0.0383, 0.8467, 0.5975], ["O", 0.9714, 0.5339, 0.9302], ["Zr", 0.7404, 0.9758, 0.5083], ["O", 0.5247, 0.4284, 0.5469], ["Zr", 0.5654, 0.76, 0.52], ["O", 0.8511, 0.9596, 0.7092], ["O", 0.6461, 0.6122, 0.8105], ["Si", 0.1452, 0.1417, 0.6905], ["O", 0.1629, 0.1951, 0.9001], ["O", 0.1597, 0.1852, 0.9874], ["O", 0.9958, 0.8213, 0.9365], ["O", 0.8277, 0.5121, 0.8437], ["Zr", 0.713, 0.6275, 0.6866], ["O", 0.7194, 0.0293, 0.5615], ["O", 0.0221, 0.823, 0.6616], ["O", 0.0575, 0.1288, 0.729], ["O", 0.1555, 0.1809, 0.5684], ["O", 0.8361, 0.1799, 0.7375], ["O", 0.9321, 0.7011, 0.7783], ["Zr", 0.7938, 0.596, 0.7801], ["O", 0.6127, 0.0019, 0.73], ["Zr", 0.2999, 0.408, 0.6696], ["O", 0.6667, 0.0891, 0.467], ["O", 0.5454, 0.9193, 0.4968], ["O", 0.7627, 0.1938, 0.6476], ["O", 0.3063, 0.4164, 0.8488], ["O", 0.4444, 0.3342, 0.7023], ["O", 0.3526, 0.1315, 0.9538], ["O", 0.3691, 0.3481, 0.9866], ["Zr", 0.7318, 0.069, 0.6953], ["O", 0.7593, 0.7713, 0.6578], ["O", 0.2661, 0.7875, 0.787], ["Si", 0.5305, 0.026, 0.7676], ["O", 0.3434, 0.8548, 0.5597], ["O", 0.5477, 0.697, 0.6704], ["O", 0.9076, 0.0065, 0.4957], ["Si", 0.4207, 0.5084, 0.5268], ["O", 0.9313, 0.0309, 0.7908], ["O", 0.7928, 0.5445, 0.6364], ["O", 0.1784, 0.433, 0.9496], ["O", 0.2709, 0.7926, 0.4911], ["O", 0.0831, 0.1938, 0.6516], ["O", 0.893, 0.7915, 0.5733], ["Zr", 0.8562, 0.6346, 0.5822], ["Si", 0.5607, 0.2862, 0.6818], ["O", 0.6009, 0.6427, 0.4696], ["O", 0.9863, 0.2377, 0.7904], ["Si", 0.5648, 0.5946, 0.8489], ["O", 0.133, 0.9253, 0.5419], ["O", 0.1486, 0.5489, 0.8812], ["O", 0.9432, 0.3887, 0.6102], ["O", 0.4516, 0.6562, 0.7401], ["Si", 0.6551, 0.3865, 0.5466], ["Zr", 0.6117, 0.8314, 0.6311], ["O", 0.9995, 0.6262, 0.6147], ["O", 0.505, 0.1505, 0.5657], ["O", 0.2148, 0.8649, 0.624], ["Zr", 0.1371, 0.7768, 0.9009], ["O", 0.1342, 0.4385, 0.6583], ["Zr", 0.1035, 0.7341, 0.7843], ["Si", 0.6013, 0.2142, 0.827], ["Zr", 0.8602, 0.2133, 0.9224], ["O", 0.5392, 0.7183, 0.9544], ["O", 0.7509, 0.6241, 0.9528], ["O", 0.7177, 0.3315, 0.5076], ["O", 0.7369, 0.8024, 0.5008], ["O", 0.5237, 0.4643, 0.861], ["O", 0.204, 0.0188, 0.6886], ["O", 0.2443, 0.2358, 0.7031], ["O", 0.6351, 0.2308, 0.719], ["Si", 0.2269, 0.8259, 0.535], ["O", 0.3059, 0.8027, 0.8983], ["O", 0.6602, 0.9925, 0.6438], ["O", 0.8699, 0.9408, 0.8631], ["Zr", 0.033, 0.0845, 0.5423], ["Si", 0.9342, 0.0421, 0.8402], ["O", 0.9052, 0.6235, 0.699], ["O", 0.2864, 0.3209, 0.6152], ["O", 0.755, 0.4785, 0.5602], ["Zr", 0.4246, 0.7546, 0.7883], ["Zr", 0.782, 0.3571, 0.6297], ["O", 0.5271, 0.2008, 0.6468], ["O", 0.9849, 0.0716, 0.9251], ["O", 0.6115, 0.1942, 0.8756], ["Zr", 0.8188, 0.5067, 0.9053], ["O", 0.1044, 0.1113, 0.4793], ["O", 0.4158, 0.4718, 0.4796], ["Zr", 0.8507, 0.9228, 0.9232], ["O", 0.4249, 0.1105, 0.7555], ["Si", 0.1051, 0.0721, 0.8998], ["O", 0.6448, 0.3933, 0.6699], ["Si", 0.3339, 0.9165, 0.6044], ["Zr", 0.1353, 0.5595, 0.5343], ["Zr", 0.9765, 0.5182, 0.6603], ["O", 0.0685, 0.8434, 0.7382], ["O", 0.1531, 0.7214, 0.557], ["O", 0.9374, 0.2747, 0.9679], ["O", 0.8743, 0.3831, 0.6857], ["O", 0.7005, 0.5118, 0.7348], ["Zr", 0.3441, 0.1956, 0.5711], ["O", 0.7481, 0.3922, 0.943], ["Zr", 0.2588, 0.267, 0.943], ["Si", 0.4306, 0.3645, 0.8581], ["O", 0.7492, 0.7252, 0.737], ["Si", 0.9496, 0.1317, 0.7578], ["O", 0.4741, 0.2817, 0.8202], ["O", 0.2936, 0.4415, 0.7378], ["O", 0.9338, 0.2257, 0.5479], ["Si", 0.1853, 0.4761, 0.8424], ["O", 0.4407, 0.9908, 0.9025], ["O", 0.7152, 0.8231, 0.9185], ["O", 0.6739, 0.2969, 0.5842], ["Si", 0.1073, 0.5374, 0.929], ["O", 0.9864, 0.0024, 0.592], ["O", 0.1527, 0.6556, 0.9471], ["O", 0.6339, 0.7662, 0.5758], ["O", 0.4895, 0.9075, 0.7866], ["O", 0.8894, 0.3525, 0.8878], ["Si", 0.4205, 0.6707, 0.6921], ["O", 0.7034, 0.2953, 0.8111], ["O", 0.3581, 0.894, 0.9703], ["O", 0.2204, 0.2481, 0.7889], ["Zr", 0.1045, 0.3046, 0.6057], ["Zr", 0.9053, 0.7995, 0.7141], ["O", 0.5979, 0.0964, 0.8033], ["O", 0.4104, 0.2885, 0.8998], ["Zr", 0.9103, 0.3883, 0.5328], ["O", 0.0876, 0.3806, 0.8329], ["O", 0.1224, 0.5797, 0.4725], ["Zr", 0.7647, 0.353, 0.7288], ["Zr", 0.1791, 0.8549, 0.6868], ["O", 0.761, 0.0723, 0.94], ["O", 0.1407, 0.6231, 0.7325], ["Zr", 0.8617, 0.3398, 0.8275], ["Si", 0.6563, 0.7051, 0.9303], ["O", 0.0856, 0.4033, 0.5504], ["Zr", 0.3519, 0.2563, 0.7501], ["O", 0.9508, 0.5673, 0.5371]]}, "structure_after_r2scan": {"lattice_angstrom": [[11.782, 0.0, 0.0], [0.0, 11.782, 0.0], [0.0, 0.0, 32.926]], "sites_fractional": [["Ga", 0.0019, 0.025, 0.4473], ["In", 0.2438, 0.208, 0.4632], ["Ga", 0.0192, 0.4773, 0.4425], ["In", 0.2101, 0.707, 0.4421], ["Ga", 0.5376, 0.9964, 0.4478], ["In", 0.7345, 0.2447, 0.4493], ["Ga", 0.5098, 0.5295, 0.4414], ["In", 0.7439, 0.7191, 0.4427], ["As", 0.1407, 0.3504, 0.4046], ["As", 0.3922, 0.1161, 0.4105], ["As", 0.1007, 0.8719, 0.4052], ["As", 0.3805, 0.6355, 0.3981], ["As", 0.6108, 0.3767, 0.4034], ["As", 0.885, 0.1415, 0.4023], ["As", 0.6272, 0.8655, 0.3983], ["As", 0.898, 0.6133, 0.4026], ["Ga", 0.0071, 0.2547, 0.3578], ["In", 0.2512, 0.9967, 0.3621], ["Ga", 0.9975, 0.7509, 0.3571], ["In", 0.2509, 0.4949, 0.3582], ["Ga", 0.496, 0.2468, 0.3599], ["In", 0.7564, 0.0055, 0.3581], ["Ga", 0.5008, 0.7541, 0.3553], ["In", 0.75, 0.4963, 0.3583], ["As", 0.1151, 0.125, 0.3131], ["As", 0.385, 0.375, 0.3131], ["As", 0.1151, 0.625, 0.3131], ["As", 0.385, 0.875, 0.3131], ["As", 0.6151, 0.125, 0.3131], ["As", 0.885, 0.375, 0.3131], ["As", 0.6151, 0.625, 0.3131], ["As", 0.885, 0.875, 0.3131], ["Ga", 0.0, 0.0, 0.2684], ["In", 0.25, 0.25, 0.2684], ["Ga", 0.0, 0.5, 0.2684], ["In", 0.25, 0.75, 0.2684], ["Ga", 0.5, 0.0, 0.2684], ["In", 0.75, 0.25, 0.2684], ["Ga", 0.5, 0.5, 0.2684], ["In", 0.75, 0.75, 0.2684], ["As", 0.1151, 0.375, 0.2236], ["As", 0.385, 0.125, 0.2236], ["As", 0.1151, 0.875, 0.2236], ["As", 0.385, 0.625, 0.2236], ["As", 0.6151, 0.375, 0.2236], ["As", 0.885, 0.125, 0.2236], ["As", 0.6151, 0.875, 0.2236], ["As", 0.885, 0.625, 0.2236], ["Ga", 0.0, 0.25, 0.1789], ["In", 0.25, 0.0, 0.1789], ["Ga", 0.0, 0.75, 0.1789], ["In", 0.25, 0.5, 0.1789], ["Ga", 0.5, 0.25, 0.1789], ["In", 0.75, 0.0, 0.1789], ["Ga", 0.5, 0.75, 0.1789], ["In", 0.75, 0.5, 0.1789], ["As", 0.1151, 0.125, 0.1342], ["As", 0.385, 0.375, 0.1342], ["As", 0.1151, 0.625, 0.1342], ["As", 0.385, 0.875, 0.1342], ["As", 0.6151, 0.125, 0.1342], ["As", 0.885, 0.375, 0.1342], ["As", 0.6151, 0.625, 0.1342], ["As", 0.885, 0.875, 0.1342], ["Ga", 0.9988, 0.9978, 0.0894], ["In", 0.244, 0.2567, 0.0905], ["Ga", 0.9965, 0.5061, 0.0896], ["In", 0.2433, 0.7531, 0.087], ["Ga", 0.5, 0.0005, 0.0918], ["In", 0.7457, 0.2557, 0.0895], ["Ga", 0.4947, 0.5064, 0.0897], ["In", 0.7482, 0.7513, 0.0859], ["As", 0.1115, 0.3846, 0.0456], ["As", 0.3892, 0.1305, 0.0521], ["As", 0.1125, 0.8825, 0.0396], ["As", 0.379, 0.6286, 0.0405], ["As", 0.6064, 0.3833, 0.0457], ["As", 0.8839, 0.1259, 0.0473], ["As", 0.6019, 0.8828, 0.0421], ["As", 0.8899, 0.6271, 0.0402], ["Ga", 0.025, 0.2297, 0.0064], ["In", 0.2606, 0.0191, 0.0037], ["Ga", 0.9742, 0.781, 0.9944], ["In", 0.2607, 0.4822, 0.9971], ["Ga", 0.4864, 0.2578, 0.0039], ["In", 0.7439, 0.01, 0.0016], ["Ga", 0.4668, 0.7779, 0.9973], ["In", 0.7445, 0.5003, 0.0007], ["O", 0.0731, 0.386, 0.7544], ["O", 0.3202, 0.7426, 0.69], ["O", 0.4424, 0.8615, 0.63], ["O", 0.9313, 0.3835, 0.4734], ["Si", 0.1709, 0.4842, 0.7514], ["Si", 0.0881, 0.2904, 0.7892], ["O", 0.0738, 0.007, 0.8484], ["O", 0.1842, 0.5306, 0.8004], ["Si", 0.3363, 0.8853, 0.9221], ["O", 0.2948, 0.4887, 0.5433], ["O", 0.366, 0.532, 0.6658], ["O", 0.8515, 0.8729, 0.9843], ["O", 0.6241, 0.599, 0.8912], ["O", 0.5708, 0.1638, 0.9695], ["O", 0.0995, 0.7455, 0.8467], ["O", 0.4595, 0.6274, 0.53], ["O", 0.8462, 0.3973, 0.7747], ["O", 0.8859, 0.1347, 0.8541], ["O", 0.4371, 0.6419, 0.8399], ["O", 0.3247, 0.2205, 0.5161], ["O", 0.1997, 0.9357, 0.9134], ["O", 0.3103, 0.0318, 0.6047], ["Zr", 0.626, 0.1092, 0.5984], ["Zr", 0.4985, 0.1134, 0.9185], ["Zr", 0.0359, 0.8333, 0.5967], ["O", 0.9582, 0.4987, 0.9246], ["Zr", 0.7411, 0.966, 0.5053], ["O", 0.5256, 0.4175, 0.5432], ["Zr", 0.5685, 0.7489, 0.5191], ["O", 0.845, 0.9516, 0.7055], ["O", 0.6337, 0.5942, 0.8118], ["Si", 0.1346, 0.1154, 0.6891], ["O", 0.1663, 0.1589, 0.8968], ["O", 0.1581, 0.165, 0.9864], ["O", 0.9996, 0.7843, 0.9357], ["O", 0.8068, 0.4765, 0.8444], ["Zr", 0.7098, 0.6075, 0.6897], ["O", 0.7271, 0.0264, 0.5576], ["O", 0.0147, 0.8052, 0.6595], ["O", 0.0436, 0.1118, 0.7265], ["O", 0.1551, 0.1596, 0.567], ["O", 0.8222, 0.1597, 0.7365], ["O", 0.9372, 0.6384, 0.7923], ["Zr", 0.7863, 0.5669, 0.7844], ["O", 0.5967, 0.9763, 0.7231], ["Zr", 0.2899, 0.3837, 0.6685], ["O", 0.6674, 0.081, 0.4645], ["O", 0.5486, 0.907, 0.4948], ["O", 0.7512, 0.1783, 0.6456], ["O", 0.2964, 0.3929, 0.8484], ["O", 0.4321, 0.3093, 0.7013], ["O", 0.35, 0.1052, 0.9528], ["O", 0.3644, 0.3387, 0.9801], ["Zr", 0.7194, 0.0542, 0.6921], ["O", 0.7525, 0.7578, 0.6609], ["O", 0.2561, 0.7564, 0.7798], ["Si", 0.5148, 0.9961, 0.7613], ["O", 0.338, 0.8421, 0.5617], ["O", 0.5432, 0.672, 0.6703], ["O", 0.9084, 0.9962, 0.4926], ["Si", 0.4204, 0.497, 0.524], ["O", 0.9238, 0.007, 0.7876], ["O", 0.7838, 0.5292, 0.6371], ["O", 0.161, 0.3904, 0.9432], ["O", 0.2717, 0.7826, 0.4916], ["O", 0.0763, 0.1637, 0.6488], ["O", 0.8918, 0.7696, 0.5754], ["Zr", 0.8571, 0.6123, 0.5837], ["Si", 0.5476, 0.2662, 0.6791], ["O", 0.6057, 0.6324, 0.4681], ["O", 0.9733, 0.2154, 0.7894], ["Si", 0.5501, 0.5702, 0.8492], ["O", 0.13, 0.9106, 0.5411], ["O", 0.1411, 0.5324, 0.8803], ["O", 0.9327, 0.3684, 0.6107], ["O", 0.4444, 0.6216, 0.7382], ["Si", 0.6541, 0.3717, 0.5448], ["Zr", 0.603, 0.8118, 0.632], ["O", 0.9994, 0.596, 0.6154], ["O", 0.4961, 0.1133, 0.5634], ["O", 0.2087, 0.8419, 0.626], ["Zr", 0.1426, 0.7342, 0.9016], ["O", 0.1236, 0.409, 0.6582], ["Zr", 0.0899, 0.7069, 0.7845], ["Si", 0.5842, 0.1807, 0.8225], ["Zr", 0.8692, 0.1679, 0.9187], ["O", 0.5393, 0.7111, 0.9553], ["O", 0.7517, 0.6209, 0.9505], ["O", 0.7225, 0.3205, 0.5062], ["O", 0.7404, 0.7912, 0.5008], ["O", 0.515, 0.436, 0.8585], ["O", 0.1889, 0.9894, 0.6906], ["O", 0.2342, 0.2086, 0.7011], ["O", 0.6216, 0.2067, 0.7158], ["Si", 0.2253, 0.812, 0.5355], ["O", 0.3095, 0.7601, 0.9051], ["O", 0.6543, 0.975, 0.6397], ["O", 0.8741, 0.9118, 0.86], ["Zr", 0.0312, 0.0673, 0.5407], ["Si", 0.9377, 0.0132, 0.8369], ["O", 0.8996, 0.607, 0.6979], ["O", 0.2769, 0.3003, 0.6141], ["O", 0.7537, 0.4598, 0.5614], ["Zr", 0.4132, 0.7223, 0.7855], ["Zr", 0.769, 0.3429, 0.6286], ["O", 0.515, 0.1885, 0.6416], ["O", 0.9917, 0.0308, 0.9208], ["O", 0.5967, 0.1555, 0.8703], ["Zr", 0.7944, 0.4795, 0.9075], ["O", 0.1068, 0.101, 0.4784], ["O", 0.4138, 0.4614, 0.4766], ["Zr", 0.8542, 0.8865, 0.9199], ["O", 0.408, 0.0812, 0.7509], ["Si", 0.1113, 0.0352, 0.895], ["O", 0.6322, 0.3744, 0.6692], ["Si", 0.327, 0.8978, 0.6074], ["Zr", 0.1342, 0.5447, 0.5354], ["Zr", 0.9702, 0.4933, 0.6623], ["O", 0.0448, 0.8105, 0.7378], ["O", 0.1501, 0.7076, 0.5568], ["O", 0.9435, 0.2506, 0.9606], ["O", 0.8596, 0.3643, 0.6857], ["O", 0.6912, 0.4918, 0.7356], ["Zr", 0.339, 0.1737, 0.5731], ["O", 0.7268, 0.3949, 0.9519], ["Zr", 0.2536, 0.2396, 0.9406], ["Si", 0.4205, 0.3371, 0.8559], ["O", 0.7573, 0.7036, 0.7398], ["Si", 0.9374, 0.1116, 0.7559], ["O", 0.4597, 0.2545, 0.8169], ["O", 0.2802, 0.4154, 0.736], ["O", 0.9408, 0.2133, 0.5498], ["Si", 0.1763, 0.4543, 0.8417], ["O", 0.4388, 0.9562, 0.9027], ["O", 0.7083, 0.8056, 0.9113], ["O", 0.6649, 0.2791, 0.5815], ["Si", 0.0927, 0.4997, 0.9273], ["O", 0.9797, 0.986, 0.5899], ["O", 0.1486, 0.6055, 0.9517], ["O", 0.6284, 0.7556, 0.5761], ["O", 0.4764, 0.8756, 0.7796], ["O", 0.8228, 0.311, 0.8894], ["Si", 0.4147, 0.6427, 0.6904], ["O", 0.6871, 0.2611, 0.8064], ["O", 0.3535, 0.8741, 0.9724], ["O", 0.2066, 0.2259, 0.7874], ["Zr", 0.0929, 0.2808, 0.6044], ["Zr", 0.8893, 0.7899, 0.7062], ["O", 0.5816, 0.066, 0.7971], ["O", 0.4037, 0.2587, 0.8966], ["Zr", 0.9097, 0.3737, 0.5325], ["O", 0.0772, 0.3587, 0.8335], ["O", 0.1219, 0.5687, 0.4736], ["Zr", 0.7497, 0.3302, 0.7286], ["Zr", 0.1705, 0.8247, 0.6888], ["O", 0.7667, 0.0405, 0.9379], ["O", 0.1292, 0.5969, 0.7301], ["Zr", 0.8387, 0.3085, 0.8281], ["Si", 0.6501, 0.692, 0.9283], ["O", 0.0845, 0.3887, 0.5514], ["Zr", 0.3388, 0.2298, 0.7489], ["O", 0.9477, 0.55, 0.5365]]}, "definitions": "The barrier for holes is the channel's valence edge less the insulator's, and that for electrons is the insulator's conduction edge less the channel's. By our own rule, the glass's valence edge passes over one filled level for every 20 anions, which in oxides usually puts it 0.2 to 0.7 eV under the highest, and with nitrogen can put it further. Its conduction edge passes over up to as many empty levels that are spread over fewer than ten atoms.", "run_times": ["r²SCAN and HSE06 on the channel's crystal in our DFT code (8 atoms): 279 s on 16 vCPUs (AMD EPYC).", "melt, quench and vibrations of the glass with PET-MAD, 6 runs (105 atoms): 1,181 to 1,304 s each on 4 vCPUs (Intel Xeon).", "r²SCAN relaxation of the glass in our DFT code, 6 runs (105 atoms): 92 to 478 s each on 16 vCPUs (AMD EPYC, Intel Xeon).", "levels of the glass in our DFT code, once with HSE06 and twice with dielectric-dependent PBE0, 6 runs (105 atoms): 206 to 408 s each on 16 vCPUs (AMD EPYC, Intel Xeon).", "melt and quench of the insulator on the channel with PET-MAD, 10 runs (250 atoms): 950 to 1,869 s each on 16 vCPUs (AMD EPYC, Intel Xeon).", "r²SCAN relaxation of the stack in our DFT code, 10 runs (250 atoms): 314 to 780 s each on 16 vCPUs (AMD EPYC, Intel Xeon)."]}